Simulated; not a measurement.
{"formula": "KPO3NH3", "space_group": "P2_1/c", "property": "effective masses", "method": {"name": "r²SCAN without spin–orbit coupling or phonons, as the bare bands' conductivity masses, averaged over each edge's carriers at 300 K", "program": "The DFT code and BoltzTraP2 26.3.1", "known_error": "We have no test on bands as narrow as its holes', whose masses depend strongly on the functional, and whose real carriers often hop as small polarons, while in our tests the electrons' masses of 12 semiconductors were 8% off HSE06's."}, "notes": ["A carrier's mass is the harmonic mean over directions.", "The distance to the next band is the least at one k-point, among the states within 0.1 eV of the edge.", "A density-of-states mass gives the effective density of states at 300 K, and can lie under the conductivity mass where a band isn't parabolic.", "Values are capped at 50 mₑ. A heavier mass is only rough, and the interpolation's noise can make it far too light.", "Coordinates of k are in the reciprocal axes of the conventional cell.", "The remaining notes are on the crystal's structure and ground state.", "The gap in r²SCAN is typically 20 to 30% too narrow, by our tests."], "caution": "The crystal's structure or ground state is in some doubt; see the notes after the results.", "structure": {"cell": {"a": 6.118, "b": 6.878, "c": 11.872, "beta": 120.42}, "sites": [["K", "4e", 0.0386, 0.0114, 0.2901], ["P", "4e", 0.34, 0.6588, 0.5889], ["O", "4e", 0.1406, 0.7041, 0.4491], ["O", "4e", 0.2698, 0.7155, 0.6896], ["O", "4e", 0.3908, 0.205, 0.8752], ["N", "4e", 0.3354, 0.103, 0.0901], ["H", "4e", 0.1613, 0.1514, 0.0755], ["H", "4e", 0.3566, 0.1525, 0.0133], ["H", "4e", 0.4798, 0.1638, 0.1763]], "relaxed_in": "r²SCAN", "starting_structure": "a calculated one from the Materials Project"}, "values": {"electron_mass_mₑ": 0.57, "electron_masses_by_direction_mₑ": {"along b": 0.52, "along c": 0.59, "normal to the bc plane": 0.6}, "electron_density_of_states_mass_mₑ": 0.56, "effective_density_of_conduction_states_at_300_K_per_cm3": 1.1e+19, "conduction_bottom_at": "Γ", "distance_to_the_next_conduction_band_eV": 1.08, "hole_mass_mₑ": 47, "hole_masses_by_direction_mₑ": {"at 11° from a": 30, "at 11° from the normal to the ab plane": "over 50", "along b": "over 50"}, "hole_density_of_states_mass_mₑ": 19, "effective_density_of_valence_states_at_300_K_per_cm3": 2.1e+21, "valence_top_at": "zone-boundary point k = (0.5, 0, 0)", "distance_to_the_next_valence_band_eV": 0.0}, "ground_state": {"method": "r²SCAN", "program": "dft", "energy_above_hull_meV_per_atom": 0, "magnetic_order": "none"}, "notes_on_the_results": {"notes": ["Holes, whose edge lies at the zone-boundary point k = (0.5, 0, 0): 29.8 mₑ at 11° from a, 54 at 11° from the normal to the ab plane and 89 along b, with a harmonic mean of 47.4. Their density-of-states mass, with all bands and valleys, is 19.4 mₑ. At the edge's own wavevector, the next band lies 0.04 eV lower. Among the states within 0.1 eV of the edge, that vertical distance falls to zero.", "The remaining notes are on the crystal's structure and ground state.", "Learned potentials relaxed some other structures of this formula and put them higher, and DFT didn't calculate them, so one may still be lower."]}, "run_times": {"this_property": ["r²SCAN single point with band energies, 5 runs (36 atoms, 24 k-points): from 11 s (bands at 40 k-points) to 35 s (bands at 320 k-points) on 16 vCPUs (AMD EPYC), summing to 99 s.", "BoltzTraP2, band interpolation and Boltzmann transport (36 atoms, 5 bands, 300 irreducible k-points): 3 s on 4 vCPUs (AMD EPYC).", "Together these used 27 vCPU-minutes."]}}